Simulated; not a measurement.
{"formula": "IrGe4", "space_group": "P3_121", "property": "phonon spectrum", "method": {"name": "harmonic phonons by finite displacements in r²SCAN", "program": "The DFT code for the forces and phonopy 4.13 for the interpolation, with our own scripts for the force constants and sums", "known_error": "In our tests on crystals that r²SCAN makes metals without moments, the entropy at 298 K was typically 2% from the measured one and at worst 13% too low (13 crystals), the highest optical frequency at Γ, without any longitudinal shift, typically 4% and at worst 14% (14), and the zone's boundary wasn't tested."}, "notes": ["The force constants are from frozen waves at 4 distinct wavevectors, on a superlattice that is at least 12 Å across.", "The electrons are smeared by 0.15 eV, which weakens any anomaly that comes from the Fermi surface.", "The sums over the modes are given whether or not the crystal survives to each temperature, and leave out anharmonicity, thermal expansion and the electrons' part.", "The k-points can move a metal's low modes far: in our tests a denser mesh raised one by half in one metal, and made a large imaginary one real in another.", "An instability that the Fermi surface causes between the calculated wavevectors could be missed, as could a weak one to a uniform strain.", "The Debye temperature is that of a Debye spectrum with the same mean frequency, and can lie far from the usual one, which rests on the sound waves.", "The dispersion's lines are in the reciprocal axes of the conventional cell, and run from Γ up to the wave that doubles the primitive cell. A point with * is interpolated, which is least sure for the lowest branches, and can make a real mode imaginary.", "The values leave out spin–orbit coupling."], "structure": {"cell": {"a": 6.233, "c": 7.805}, "sites": [["Ir", "3a", 0.3172, 0, "1/3"], ["Ge", "3b", 0.0742, 0, "5/6"], ["Ge", "3b", 0.6156, 0, "5/6"], ["Ge", "6c", 0.2194, 0.4811, 0.9501]], "relaxed_in": "r²SCAN", "starting_structure": "a calculated one from the Materials Project"}, "values": {"has_imaginary_modes": false, "highest_frequency_cm-1": 270, "optical_frequencies_at_gamma_cm-1": [81, 90, 90, 98, 101, 101, 101, 114, 114, 117, 123, 123, 124, 140, 143, 143, 143, 146, 146, 152, 152, 160, 179, 184, 184, 187, 198, 198, 207, 210, 210, 215, 218, 218, 225, 225, 228, 236, 236, 240, 255, 255], "frequencies_at_zone_boundary_cm-1": {"A": [49, 56, 56, 61, 95, 95, 100, 102, 102, 109, 115, 115, 118, 120, 120, 127, 127, 132, 142, 142, 146, 146, 147, 165, 165, 173, 175, 181, 181, 200, 200, 204, 213, 213, 214, 216, 216, 224, 227, 230, 230, 234, 239, 239, 270], "L": [66, 76, 79, 82, 88, 90, 93, 99, 106, 108, 113, 114, 119, 124, 127, 128, 132, 135, 137, 140, 146, 154, 162, 167, 168, 175, 181, 182, 186, 194, 195, 197, 205, 210, 216, 217, 223, 224, 226, 230, 230, 230, 235, 246, 247], "M": [68, 69, 70, 82, 92, 96, 99, 100, 106, 108, 113, 113, 119, 120, 123, 127, 130, 136, 141, 141, 146, 160, 162, 166, 170, 176, 180, 181, 186, 197, 200, 205, 210, 213, 214, 220, 222, 225, 226, 229, 231, 234, 235, 239, 243]}, "dispersion_cm-1": {"(ζ, 0, 0)": {"ζ = 0": [0, 0, 0, 81, 90, 90, 98, 101, 101, 101, 114, 114, 117, 123, 123, 124, 140, 143, 143, 143, 146, 146, 152, 152, 160, 179, 184, 184, 187, 198, 198, 207, 210, 210, 215, 218, 218, 225, 225, 228, 236, 236, 240, 255, 255], "ζ = 1/4*": [38, 44, 70, 83, 89, 94, 95, 99, 103, 107, 110, 114, 118, 119, 122, 126, 134, 138, 142, 143, 149, 152, 155, 160, 166, 179, 182, 184, 186, 194, 201, 206, 210, 214, 216, 218, 219, 223, 225, 231, 232, 235, 237, 248, 249], "ζ = 1/2": [68, 69, 70, 82, 92, 96, 99, 100, 106, 108, 113, 113, 119, 120, 123, 127, 130, 136, 141, 141, 146, 160, 162, 166, 170, 176, 180, 181, 186, 197, 200, 205, 210, 213, 214, 220, 222, 225, 226, 229, 231, 234, 235, 239, 243]}, "(ζ, ζ, 0)": {"ζ = 0": [0, 0, 0, 81, 90, 90, 98, 101, 101, 101, 114, 114, 117, 123, 123, 124, 140, 143, 143, 143, 146, 146, 152, 152, 160, 179, 184, 184, 187, 198, 198, 207, 210, 210, 215, 218, 218, 225, 225, 228, 236, 236, 240, 255, 255], "ζ = 1/3*": [72, 77, 77, 87, 92, 92, 99, 103, 103, 106, 110, 110, 114, 124, 124, 126, 130, 137, 137, 147, 147, 160, 164, 164, 169, 178, 181, 181, 192, 192, 193, 209, 209, 214, 214, 219, 223, 223, 228, 230, 230, 232, 237, 237, 240], "ζ = 1/2": [68, 69, 70, 82, 92, 96, 99, 100, 106, 108, 113, 113, 119, 120, 123, 127, 130, 136, 141, 141, 146, 160, 162, 166, 170, 176, 180, 181, 186, 197, 200, 205, 210, 213, 214, 220, 222, 225, 226, 229, 231, 234, 235, 239, 243]}, "(0, 0, ζ)": {"ζ = 0": [0, 0, 0, 81, 90, 90, 98, 101, 101, 101, 114, 114, 117, 123, 123, 124, 140, 143, 143, 143, 146, 146, 152, 152, 160, 179, 184, 184, 187, 198, 198, 207, 210, 210, 215, 218, 218, 225, 225, 228, 236, 236, 240, 255, 255], "ζ = 1/4*": [28, 30, 52, 76, 77, 97, 100, 100, 104, 108, 110, 118, 118, 120, 126, 127, 134, 136, 137, 143, 147, 147, 148, 158, 163, 179, 181, 184, 188, 193, 201, 202, 210, 214, 215, 216, 220, 223, 227, 228, 234, 236, 239, 243, 265], "ζ = 1/2": [49, 56, 56, 61, 95, 95, 100, 102, 102, 109, 115, 115, 118, 120, 120, 127, 127, 132, 142, 142, 146, 146, 147, 165, 165, 173, 175, 181, 181, 200, 200, 204, 213, 213, 214, 216, 216, 224, 227, 230, 230, 234, 239, 239, 270]}}, "density_of_states": {"bin_width_cm-1": 20, "percent_of_modes": [0, 0, 2, 4, 10, 13, 12, 9, 8, 10, 11, 16, 4, 0]}, "mean_frequency_cm-1": 160, "mean_frequency_by_element_cm-1": {"Ir": 139, "Ge": 165}, "debye_temperature_of_the_mean_frequency_K": 306, "widest_gap_cm-1": 0, "zero_point_energy_meV_per_atom": 29.7, "vibrational_free_energy_meV_per_atom": {"50 K": 29, "100 K": 26, "200 K": 7, "298 K": -23, "600 K": -159, "1000 K": -398}, "vibrational_entropy_J_per_K_mol_atoms": {"50 K": 3.0, "100 K": 11.1, "200 K": 24.7, "298 K": 33.9, "600 K": 50.8, "1000 K": 63.4}, "isochoric_heat_capacity_J_per_K_mol_atoms": {"50 K": 7.0, "100 K": 16.3, "200 K": 22.2, "298 K": 23.6, "600 K": 24.6, "1000 K": 24.8}, "isochoric_specific_heat_at_298_K_J_per_g_K": 0.245, "mean_on_site_force_constant_N_per_m": {"Ir": 247, "Ge": 129}, "rms_displacement_along_one_axis_at_298_K_Å": {"Ir": 0.059, "Ge": 0.079}, "rms_displacement_along_one_axis_at_0_K_Å": {"Ir": 0.027, "Ge": 0.041}, "rms_displacement_by_axis_at_298_K_Å": {"Ir": {"c": 0.057, "perpendicular to c": 0.059}, "Ge": {"c": 0.077, "perpendicular to c": 0.08}}}, "measured": ["Measured: Debye temperature 362 K (single crystal, calorimetric, low-temperature specific heat).", "Measured: Debye temperature 357.8 K (calorimetric, low-temperature specific heat)."], "ground_state": {"method": "r²SCAN", "program": "dft", "energy_above_hull_meV_per_atom": 38, "magnetic_order": "none"}, "notes_on_the_results": {"notes": ["The zone's boundary is listed only where a wave doubles the cell. The softest mode there has 69% of its kinetic energy on Ge and 31% on Ir, and moves the atoms mostly perpendicular to c. Ge moves furthest.", "The spectrum has no gap wider than 6 cm⁻¹."]}, "run_times": {"this_property": ["r²SCAN single point, 74 runs: from 24 s (15 atoms, 8×8×8 k-mesh) to 4.9 min (30 atoms, 256 k-points) on 16 vCPUs, summing to 2.8 h.", "phonopy, phonon spectrum and thermal properties from given force constants (15 atoms): 3 s on 4 vCPUs (AMD EPYC).", "phonopy, phonon density of states from given force constants (15 atoms): 3 s on 4 vCPUs (AMD EPYC).", "phonopy, phonon dispersion from given force constants (15 atoms): 2 s on 4 vCPUs (AMD EPYC).", "Together these used 44 vCPU-hours."]}}